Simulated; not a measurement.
{"formula": "SrZnAl", "space_group": "Pnma", "property": "electric field gradients and quadrupole couplings", "method": {"name": "r²SCAN", "program": "dft", "known_error": "In our tests on 74 crystals, 83 quadrupole couplings of various elements lay typically 10% from the measured ones, and within 25% four times in five, though small ones can be far off."}, "notes": ["The gradients are for atoms at rest. Vzz is the tensor's principal value of largest size. A coupling is the size of eQVzz/h, for the isotope's tabulated quadrupole moment Q (Stone, IAEA, INDC(NDS)-0833, 2021)."], "caution": "Some of these results are doubtful; see the notes after them.", "structure": {"cell": {"a": 7.78, "b": 4.66, "c": 8.016}, "sites": [["Sr", "4c", 0.0051, 0.25, 0.1963], ["Zn", "4c", 0.3123, 0.25, 0.9117], ["Al", "4c", 0.1774, 0.25, 0.5822]], "relaxed_in": "r²SCAN", "starting_structure": "a calculated one from the Alexandria database"}, "values": {"sites": {"Sr": {"Vzz_1e21_V_per_m2": 3.49, "asymmetry": 0.22, "isotope": "87Sr", "quadrupole_coupling_size_MHz": 25.7, "highest_NQR_line_MHz": 4.27}, "Zn": {"Vzz_1e21_V_per_m2": 2.14, "asymmetry": 0.66, "isotope": "67Zn", "quadrupole_coupling_size_MHz": 6.32, "highest_NQR_line_MHz": 1.77}, "Al": {"Vzz_1e21_V_per_m2": 1.44, "asymmetry": 0.28, "Vzz_axis": "at 79° to its shortest bond (to Zn)", "isotope": "27Al", "quadrupole_coupling_size_MHz": 5.1, "highest_NQR_line_MHz": 1.51}}}, "ground_state": {"method": "r²SCAN", "program": "dft", "energy_above_hull_meV_per_atom": 20, "magnetic_order": "none"}, "notes_on_the_results": {"notes": ["By Löwdin's projections, Al's p orbital along the axis of Vzz holds 0.84 electrons, and the two across it 0.95 each on average. These counts move charge from anions to cations, so they compare only between sites with like neighbours, and to about 0.03 electron. In our tests an imbalance of under 0.2 electron followed the gradient poorly.", "At Sr and Zn, a coarser mesh of k-points may change the gradient by up to a quarter, or by 0.04 × 10²¹ V/m² where it is small."]}, "run_times": {"this_property": ["r²SCAN single point with electric field gradients, 2 runs (12 atoms): 9 s (648 k-points) and 10 s (320 k-points) on 16 vCPUs (AMD EPYC).", "r²SCAN single point (12 atoms, 300 k-points): 11 s on 16 vCPUs (AMD EPYC).", "Together these used 8.0 vCPU-minutes."]}}